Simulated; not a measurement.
{"formula": "MgMn2B6", "space_group": "Immm", "property": "magnetic ground state among collinear orders", "method": {"name": "r²SCAN", "program": "dft", "known_error": "On metals of V to Ni other than oxides and halides in our tests, it told rightly whether a magnet has a net moment or is an antiferromagnet in 82 of 96, made strong magnets' net moments 14% too large on average, and gave moments to 13 of 22 that have no magnetic order. Its competing phases and elements may have used any of our builds. Put on one zero, their energies agreed within 0.13 meV per atom in nine of ten, but about one magnetic run in fifty ended in another state."}, "notes": ["The moments are spins alone, and a site's is that within a sphere whose radius is about 0.4 of its atom's shortest bond.", "A label such as B1 counts that element's sites, in the structure's order.", "Plain r²SCAN's moments in the antiferromagnetic metals that we tested were about right where the measured ones are large, but 1 to 2 μB too high where those are about 2 μB or less. Plain r²SCAN also gives moments, small or large, to many metals that have no magnetic order."], "caution": "Some of these results are doubtful; see the notes after them.", "values": {"magnetic_order": "antiferromagnetic", "kind_of_order_is_decided_in_this_method": true, "net_moment_μB_per_formula_unit": 0.0, "site_moments_μB": {"Mn": [1.92, -1.92], "B1": [0.05, -0.05]}, "list_of_orders": [{"order": "the ground state's order (spins opposed in none of the Mn–Mn pairs at 2.60 Å, none at 3.00 Å, all at 3.88 Å and none at 5.58 Å)", "energy_meV_per_magnetic_atom": -62}, {"order": "parallel spins", "energy_meV_per_magnetic_atom": 0}, {"order": "spins opposed in none of the Mn–Mn pairs at 2.60 Å, none at 3.00 Å, half at 3.88 Å and all at 5.58 Å", "energy_meV_per_magnetic_atom": 1.8}, {"order": "spins opposed in none of the Mn–Mn pairs at 2.60 Å, all at 3.00 Å, half at 3.88 Å and none at 5.58 Å", "energy_meV_per_magnetic_atom": 42}, {"order": "spins opposed in all of the Mn–Mn pairs at 2.60 Å, none at 3.00 Å, all at 3.88 Å and all at 5.58 Å", "energy_meV_per_magnetic_atom": 54}]}, "structure": {"cell": {"a": 2.998, "b": 6.515, "c": 8.163}, "sites": [["Mg", "2a", 0, 0, 0], ["Mn", "4j", 0.5, 0, 0.3404], ["B", "4h", 0, 0.14, 0.5], ["B", "8l", 0, 0.2367, 0.3047]], "relaxed_in": "r²SCAN", "starting_structure": "a calculated one from the Alexandria database"}, "ground_state": {"method": "r²SCAN", "program": "dft", "energy_above_hull_meV_per_atom": 71}, "notes_on_the_results": {"notes": ["By their coarse meshes of k-points, the list's energies can be several meV off.", "Spins are parallel out to 3.00 Å, and opposed in all of the Mn–Mn pairs at 3.88 Å and in none at 3.97 Å. The spins form alternating (010) layers, 3.3 Å apart.", "This is the lowest state found from 16 collinear starts. The list's distances and energies, per Mn, are from rougher runs with fewer k-points, on the structure relaxed from parallel spins. With the two compared states relaxed and with the full k-points, this state lies 64 meV per Mn below parallel spins. The list leaves out further states, from +57 up."]}}